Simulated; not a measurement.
{"formula": "Hf2IrB2", "space_group": "P4/mbm", "property": "orbital make-up of the electronic states", "method": {"name": "r²SCAN, with Löwdin's projections of the states", "program": "our DFT code", "known_error": "In our tests on 61 crystals, our DFT code and VASP agreed within 0.05 eV on a centre and 1 point on a share nine times in ten, but another choice of orbitals often changes a share by 10 to 60% of itself, and typically moves a centre by 0.1 eV, or by 0.3 for an early metal's d and 0.7 for a metal's p."}, "notes": ["Our DFT code projects the states on free atoms' orbitals, made orthogonal by Löwdin's method, and our own script averages over energy, so counts and shares are approximate.", "A shell's centre is the mean energy of the middle 80% of its filled states, over all its element's atoms, and its marks are the means around their 10% and 90% points. Its count includes its share of the bonds, so a formally empty shell has one too.", "Energies are from the Fermi level, and states are counted down to −12 eV, or −17 for Hf 5d and B 2p. A shell may have gaps between its marks, so its centre is a mean and needn't be a level. Weight in a distant band can pull a mark far out, and the centre too.", "Densities of states are of both spins, and are converged to about 5%, except beside narrow peaks and in dips. Those at the Fermi level are averaged over about 0.1 eV, so beside a steep edge they take in its tail.", "The rest of the states lies in shells that aren't named, such as most elements' outer s, or in no orbital, as between the atoms. Most metals' empty p shells aren't projected on, so their neighbours' counts and shares take in part of that weight.", "These states are calculated without spin–orbit coupling, which would split Hf 5d and Ir 5d."], "values": {"filled_shells": {"Hf 5d": {"electrons_per_atom": 3.0, "centre_eV": -3.53, "lower_mark_eV": -7.7, "upper_mark_eV": -0.8}, "Ir 5d": {"electrons_per_atom": 7.7, "centre_eV": -3.87, "lower_mark_eV": -5.9, "upper_mark_eV": -1.8}, "B 2p": {"electrons_per_atom": 2.6, "centre_eV": -3.85, "lower_mark_eV": -7.4, "upper_mark_eV": -1.5}}, "states_at_the_fermi_level_per_eV_per_atom": 0.34, "mean_states_per_eV_per_atom_in_ranges_from_the_fermi_level": {"−1.5 to 0 eV": 0.3, "−0.3 to 0 eV": 0.26, "0 to 0.3 eV": 0.4, "0 to 1.5 eV": 0.4}, "shares_at_the_fermi_level_percent": {"Hf 5d": 56, "Ir 5d": 22, "B 2p": 13, "the rest": 9}, "states_at_the_fermi_level_per_eV_per_atom_of_its_element": {"Hf 5d": 0.48, "Ir 5d": 0.37, "B 2p": 0.11}}, "structure": {"cell": {"a": 5.974, "c": 3.597}, "sites": [["Hf", "4g", 0.1777, 0.6777, 0], ["Ir", "2b", 0, 0, 0.5], ["B", "4h", 0.3885, 0.8885, 0.5]], "relaxed_in": "r²SCAN", "starting_structure": "a calculated one from the Alexandria database"}, "ground_state": {"method": "r²SCAN", "program": "our DFT code", "energy_above_hull_meV_per_atom": 74, "magnetic_order": "none"}, "notes_on_the_results": {"notes": ["Within 1.5 eV of the Fermi level the density of states, per eV and atom and averaged over about 0.1 eV, is highest (0.62) at +1.30 eV. Within 1.5 eV of the Fermi level it is lowest (0.21) at −0.30 eV."]}, "run_times": {"this_property": ["Our DFT code, r²SCAN single point with density of states (10 atoms, 360 k-points, 2,178-point k-mesh for the density of states): 16 s on 16 vCPUs (AMD EPYC)."]}}